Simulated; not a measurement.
{"formula": "C16H11F3O", "space_group": "P-1", "property": "orbital make-up of the electronic states", "method": {"name": "r²SCAN+rVV10, with Löwdin's projections of the states", "program": "our DFT code", "known_error": "In our tests on 61 crystals, our DFT code and VASP agreed within 0.05 eV on a centre and 1 point on a share nine times in ten, but another choice of orbitals often changes a share by 10 to 60% of itself, and typically moves a centre by 0.1 eV, or by 0.3 for an early metal's d and 0.7 for a metal's p."}, "notes": ["Our DFT code projects the states on free atoms' orbitals, made orthogonal by Löwdin's method, and our own script averages over energy, so counts and shares are approximate.", "A shell's centre is the mean energy of the middle 80% of its filled states, over all its element's atoms, and its marks are the means around their 10% and 90% points. Its count includes its share of the bonds, so a formally empty shell has one too.", "What a shell has below the lowest energy that is counted, as in the 2s bands of N, O and F, is left out, so its count can be short.", "Energies are from the valence-band top, and states are counted down to −12 eV. A shell may have gaps between its marks, so its centre is a mean and needn't be a level. Weight in a distant band can pull a mark far out, and the centre too.", "The shares of the highest filled and the lowest empty state are means over any states that are degenerate with them. Those within 0.3 eV can differ, since a flatter band nearby can outweigh that state.", "The rest of the states lies in shells that aren't named, such as most elements' outer s, or in no orbital, as between the atoms.", "The remaining notes are on the crystal's structure and ground state.", "In a crystal of molecules, the gap in r²SCAN+rVV10 was typically 35 to 45% narrower than by G₀W₀ in our tests."], "values": {"filled_shells": {"C 2p": {"electrons_per_atom": 2.7, "centre_eV": -4.6, "lower_mark_eV": -9.4, "upper_mark_eV": -0.8}, "H 1s": {"electrons_per_atom": 0.7, "centre_eV": -5.44, "lower_mark_eV": -9.4, "upper_mark_eV": -2.7}, "O 2p": {"electrons_per_atom": 4.6, "centre_eV": -2.7, "lower_mark_eV": -6.1, "upper_mark_eV": -0.1}, "F 2p": {"electrons_per_atom": 5.1, "centre_eV": -5.95, "lower_mark_eV": -9.4, "upper_mark_eV": -4.2}}, "shares_within_0.3_eV_of_the_valence_band_top_percent": {"C 2p": 50, "O 2p": 46, "H 1s": 1, "the rest": 3}, "shares_within_0.3_eV_of_the_conduction_band_bottom_percent": {"C 2p": 81, "O 2p": 15, "the rest": 3}, "shares_of_the_highest_filled_state_percent": {"C 2p": 61, "O 2p": 37, "the rest": 2}, "shares_of_the_lowest_empty_state_percent": {"C 2p": 79, "O 2p": 17, "H 1s": 1, "the rest": 4}}, "structure": {"cell": {"a": 5.79, "b": 7.07, "c": 14.706, "alpha": 95.9, "beta": 94.68, "gamma": 92.54}, "sites": [["C", "2i", 0.0319, 0.1224, 0.1726], ["C", "2i", 0.0889, 0.8079, 0.6486], ["C", "2i", 0.1216, 0.1134, 0.3355], ["C", "2i", 0.1799, 0.0789, 0.2454], ["C", "2i", 0.1627, 0.7704, 0.5536], ["C", "2i", 0.1827, 0.8007, 0.8117], ["C", "2i", 0.2159, 0.5939, 0.2467], ["C", "2i", 0.2406, 0.7668, 0.7211], ["C", "2i", 0.2482, 0.6238, 0.1565], ["C", "2i", 0.317, 0.7569, 0.974], ["C", "2i", 0.354, 0.2687, 0.7961], ["C", "2i", 0.3506, 0.7599, 0.8847], ["C", "2i", 0.3954, 0.6365, 0.3155], ["C", "2i", 0.3889, 0.2939, 0.706], ["C", "2i", 0.4648, 0.6927, 0.1345], ["C", "2i", 0.4864, 0.2762, 0.9606], ["H", "2i", 0.0813, 0.0956, 0.1031], ["H", "2i", 0.0494, 0.5378, 0.2635], ["H", "2i", 0.1064, 0.5903, 0.1036], ["H", "2i", 0.148, 0.7777, 0.9991], ["H", "2i", 0.238, 0.0784, 0.3921], ["H", "2i", 0.1872, 0.2168, 0.8144], ["H", "2i", 0.2486, 0.2612, 0.6525], ["H", "2i", 0.3423, 0.0152, 0.2326], ["H", "2i", 0.3685, 0.6138, 0.3857], ["H", "2i", 0.4047, 0.706, 0.708], ["H", "2i", 0.4775, 0.272, 0.1353], ["O", "2i", 0.2853, 0.2747, 0.9824], ["F", "2i", 0.0084, 0.2116, 0.5119], ["F", "2i", 0.2393, 0.593, 0.5376], ["F", "2i", 0.3408, 0.8912, 0.5387]], "relaxed_in": "r²SCAN+rVV10", "starting_structure": "a measured one from the Crystallography Open Database"}, "ground_state": {"method": "r²SCAN+rVV10", "program": "our DFT code", "energy_above_hull_meV_per_atom": 227, "magnetic_order": "none"}, "notes_on_the_results": {"notes": ["The remaining notes are on the crystal's structure and ground state.", "Its volume ends 5% smaller than in the measured structure from which it began. The calculation leaves out thermal and zero-point expansion."]}, "run_times": {"this_property": ["Our DFT code, r²SCAN+rVV10 single point with density of states (62 atoms, 60 k-points, 320-point k-mesh for the density of states): 2.1 min on 16 vCPUs (AMD EPYC)."]}}